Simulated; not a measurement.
{"formula": "HgCdO2", "space_group": "R-3m", "property": "point defect", "of": {"defect": "interstitial Hg"}, "method": {"name": "HSE06 supercell at one k-point, with the atoms held where r²SCAN left them after a search in PBEsol, and corrected for its size", "program": "VASP 6.6.1, with our DFT code for the band gap and the permittivities, and pydefect 0.10.1 for the correction"}, "notes": ["Charges from +2 to 0 were calculated, in a supercell of 48 atoms whose images lie 9.6 Å apart. There, at one mean-value k-point, away from Γ, VASP relaxed eight defect structures with PBEsol, and then, with r²SCAN, the best at each charge that the defect held. A relaxation stops, often at its first step in the second functional, once it is predicted to gain under 4 meV more in the first or 8 meV in the second, and that gain is counted. One that runs out of steps may have up to 50 meV left. The size correction (after Kumagai and Oba) uses a static permittivity of 7.4 to 10.5 by axis.", "Only its likeliest places were calculated, so a lower one may have been missed. Only the nearest neighbours are listed, so longer bonds may be left out.", "The remaining notes are on the crystal's structure and ground state.", "The gap of an oxide of Zn, Cd, In or tetravalent Sn in r²SCAN is often half the real one."], "caution": "Some of these results are doubtful; see the notes after them.", "structure": {"cell": {"a": 3.49, "c": 18.682}, "sites": [["Hg", "3a", 0, 0, 0], ["Cd", "3b", 0, 0, 0.5], ["O", "6c", 0, 0, 0.1057]], "relaxed_in": "r²SCAN", "starting_structure": "a calculated one from the Materials Project"}, "values": {"host_band_gap_eV": 1.92, "stable_charges": [2, 0], "further_charges_may_be_stable": true, "transition_levels": [{"charges": "+2/0", "above_valence_band_eV": 1.36, "below_conduction_band_eV": 0.55}]}, "ground_state": {"method": "r²SCAN", "program": "our DFT code", "energy_above_hull_meV_per_atom": 0, "magnetic_order": "none"}, "notes_on_the_results": {"notes": ["VASP then ran HSE06 on three of the defect's structures and on the perfect cell, with the atoms held. Those are the states that were stable in r²SCAN or might become so, and the hybrid hasn't tested any other charge. The valence-band top is the perfect cell's highest level, moved by r²SCAN's step from its k-point to the true top, and the gap of 1.9 eV is HSE06's by our DFT code. These values leave out spin–orbit coupling, which widens the ground state's gap by 0.04 eV.", "As the Fermi level rises through the gap, the defect's charge goes from +2 to 0. (+2/0) lies 1.36 eV above the valence-band top and 0.55 eV below the conduction-band bottom. It takes more than one electron at once, but there the charge +1 lies 0.02 eV higher, so near that a negative U isn't shown. No negative state was found to be stable in the gap.", "Counting from the valence-band top, the study from r²SCAN's energies, in the same gap, has (+2/0) at 1.19 eV.", "At a charge of +2, it has 2 O at 2.06 Å, and one Cd atom has moved 0.9 Å away from it. At a charge of 0, it has 3 O at 2.44 to 2.53 Å and 3 Hg at 2.72 to 2.74 Å.", "No run was made at a negative charge, since the search stops where PBEsol shows no level of the defect's own for more electrons, so such a state isn't ruled out. Not every starting structure settled in the search for a distortion that traps an electron at a charge of +2, so a lower state at a charge of +1 may have been missed."], "on_the_method": {"known_error": "This sort of defect wasn't checked systematically, but donors' levels deeper than 0.1 eV were 0.3 eV from measured ones on average, and anion vacancies' 0.5 eV."}}, "run_times": {"this_property": ["Our DFT code, HSE06 single point (4 atoms, 256 k-points): 15 s on 16 vCPUs (AMD EPYC).", "Our DFT code, r²SCAN single point with band energies (4 atoms, 432 k-points, bands at 4 k-points): 5 s on 4 vCPUs (AMD EPYC).", "Our DFT code, r²SCAN DFPT Γ-point phonons, permittivity and Born charges with their ground state (4 atoms, 432 k-points, 1,372-point k-mesh for the density and further k-points of its own for the field's response): 41 s on 16 vCPUs (AMD EPYC).", "pydefect, finite-size charge corrections, 10 runs: 2 to 3 s each on 4 vCPUs (AMD EPYC), summing to 23 s.", "Its runs, timed or not, include those on the perfect crystal, and the semilocal search for the defect's structures."]}}